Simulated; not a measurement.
{"step": "Al(CH3)I2* → Al(CH3)I* + I*", "face": "Mo(110)", "about": "Part of a network of reactions for the thermal atomic layer deposition of Mo on itself. The slab was cut from the crystal at rev-vdW-DF2's lattice (a = 3.149 Å), and is 6.7 Å thick, with its lowest 50% of atoms held. In rev-vdW-DF2's tests of this slab with Cl, CO and an adatom, a finer k-mesh than the energies' moved an energy of adsorption by up to 0.03 eV (1.5%), a wider cell (where the site was the same) by 0.02 eV (0.8%), and more held layers by 0.02 eV (0.9%), where the percentages are of those energies' mean size. ", "method": "Plane-wave PAW DFT in our DFT code. rev-vdW-DF2 made the structures and vibrations, from starts that learned potentials proposed, and r²SCAN+rVV10, optB88-vdW and RPBE are single points on those structures. optB88-vdW is close kin to rev-vdW-DF2, so their agreement shows little, and RPBE has no dispersion, so it binds large fragments too weakly. A star marks what is adsorbed. Each fragment is alone in its cell on a clean face, where a film that grows is crowded and rough. Energies are electronic, with no zero-point energy unless they say so. The slab is Mo64, with its lowest 32 atoms held, in a cell of 1.12 nm² by 25 Å, with a dipole correction. Its k-mesh is 2×2 shifted for structures and 3×3 for energies, which are extrapolated from a Gaussian smearing of 0.2 eV. Each energy had a search for lower electronic states. rev-vdW-DF2's also tested for a magnet, and the other methods have spin only where it found one. Wavenumbers are with the slab held still, so by the reduced mass the stretch of a bond to one of its atoms is too low, by up to about half where that atom is much the lighter. Reactants and products are each at their lowest found, and apart, from runs that aren't among those timed here. Free molecules and solids were relaxed in rev-vdW-DF2 too, in cells and meshes of their own, and each method has one cutoff for them and the slab. Atoms count as bonded within 1.22 times the sum of their covalent radii plus 0.1 Å, and hollows of different stacking aren't told apart.", "search": "The learned potential PET-MAD began 18 scans and 40 guesses with the bonds half made, and refined the lowest, which it also tried at 24 other places. Another learned potential climbed from 32 copies of the lowest tops. A second search began from a low pose of Al(CH3)I2* that DFT had relaxed, and DFT also tried pulling that apart. DFT tried 5 of the lowest paths, and a lower one may exist. Moves between sites and conformers are taken to be faster than the step. One calculator jumped between all these structures, which is the likely cause of any warning on its trajectory's energy.", "known_errors": ["Against 15 barriers of small molecules on Ru, Rh, Ir and NiAl, derived from measurements (three are those of functionals that match molecular beams, one of them RPBE), the mean absolute error was 0.41 eV (46% of the mean size) in rev-vdW-DF2, 0.50 (55%) in r²SCAN+rVV10, 0.35 (39%) in optB88-vdW and 0.16 (18%) in RPBE. On average rev-vdW-DF2 put the 7 from the gas 0.56 eV (77%) too low, the 5 splittings on the surface 0.29 eV (31%) too low and the 3 recombinations 0.28 eV (22%) too high. In rev-vdW-DF2, 29 differences between them of over 0.2 eV (0.87 on average) were 58% off, and 86% had the right sign. So rev-vdW-DF2 missed our pass mark (0.2 eV and 25%, with differences under 50% off and 85% right in sign). RPBE met it. Trends between faces are barely tested. No measured case had a halogen, a precursor or a large ligand, or was on Mo or a silicide.", "In all 26 whole reactions that were checked against tabulated enthalpies (of metal halides, carbonyls and RuO₄), all four methods put the way from the gaseous precursor to the film too far uphill, by a mean 1.6 to 1.9 eV a molecule (47% to 57% of the mean size). Their spread doesn't show this error, and how it's shared among the steps is unknown.", "A random 162 steps were searched again on PET-MAD alone, about three times as hard and from another seed. In rev-vdW-DF2 its top was over 0.1 eV lower (about 14% of a typical barrier) in 24, and that much higher in 11. Only 10 of the lower ones were converged saddles that lead to the products, and those were at most 0.5 eV lower.", "As a test of the program alone, VASP made r²SCAN+rVV10 single points on the same structures for 1099 steps of smaller fragments without spin. Its barriers differed from our DFT code's by a mean 0.004 eV (0.6% of their mean size), and by at most 0.03."], "outcome": "The top is a saddle that was converged on DFT's forces, with a negative curvature along its mode. DFT relaxations from its two sides gave the structures before and after it. Those could stop at 0.05 eV/Å, so either may be a shelf and no true minimum. The Al–I distance is already 3.32 Å in the minimum before this saddle, as such a bond is stretched in the reactant too.", "top_above_the_reactants_eV": {"rev-vdW-DF2": 0.16, "r²SCAN+rVV10": 0.21, "optB88-vdW": 0.12, "RPBE": 0.13, "range": "0.09 eV, 58% of their mean size (0.09 eV without RPBE)"}, "top_above_the_free_molecule_eV": {"rev-vdW-DF2": -4.0, "r²SCAN+rVV10": -4.34, "optB88-vdW": -3.89, "RPBE": -2.59, "range": "1.75 eV, 47% of their mean size (0.45 eV without RPBE)", "signs": "agree"}, "reaction_energy_eV": {"rev-vdW-DF2": -0.18, "r²SCAN+rVV10": -0.17, "optB88-vdW": -0.19, "RPBE": -0.25, "range": "0.08 eV, 41% of their mean size (0.02 eV without RPBE)", "signs": "agree"}, "rates": {"about": "By transition-state theory, at kT/h over the highest in free energy of the top and the two sides, with no tunnelling, diffusion or count of equivalent paths. Where two fragments meet, a constant is per site, and is to be multiplied by both coverages. The adsorbate's atoms vibrate harmonically on a rigid slab, with imaginary modes and those under 50 cm⁻¹ raised to that, which understates the entropy of what is loosely bound.", "°C": [200, 300, 400], "forward": {"rev-vdW-DF2_zero_point_change_to_the_top_eV": -0.01, "rev-vdW-DF2_prefactor_over_the_top_at_300_°C_per_s": "2.2e+12", "log10_rate_constant_per_s": {"rev-vdW-DF2": [10.7, 11.0, 11.2], "r²SCAN+rVV10": [10.2, 10.6, 10.8], "optB88-vdW": [11.1, 11.3, 11.5], "RPBE": [11.1, 11.3, 11.5], "range": [0.9, 0.7, 0.7], "range_without_RPBE": [0.9, 0.7, 0.7]}}, "backward": {"rev-vdW-DF2_zero_point_change_to_the_top_eV": 0.0, "rev-vdW-DF2_prefactor_over_the_top_at_300_°C_per_s": "1.0e+12", "log10_rate_constant_per_s": {"rev-vdW-DF2": [8.4, 9.1, 9.5], "r²SCAN+rVV10": [8.0, 8.7, 9.2], "optB88-vdW": [8.6, 9.2, 9.6], "RPBE": [8.0, 8.7, 9.2], "range": [0.6, 0.5, 0.4], "range_without_RPBE": [0.6, 0.5, 0.4]}}, "from_the_gas": {"about": "Of an ideal gas that is trapped at every collision, and then either leaves or takes this step, on 15 sites a nm².", "collisions_per_site_and_s_at_10_Pa": [4700.0, 4300.0, 3900.0], "log10_chance_per_collision": {"rev-vdW-DF2": [0.0, 0.0, 0.0], "r²SCAN+rVV10": [0.0, 0.0, 0.0], "optB88-vdW": [0.0, 0.0, 0.0], "RPBE": [0.0, 0.0, 0.0], "range": [0.0, 0.0, 0.0], "range_without_RPBE": [0.0, 0.0, 0.0]}}}, "in_rev-vdW-DF2": {"apart": {"Al(CH3)I2*": "Al to 3 Mo; I to 3 Mo (×2)", "Al(CH3)I*": "Al to 3 Mo; I to 3 Mo", "I*": "I to 3 Mo"}, "along_the_path": {"before": {"eV_against_the_top_on_the_structures_mesh": -0.16, "parting_Al1–I7_Å": 3.32, "bonded": "Al to 3 Mo; I to 3 Mo (×2)"}, "top": {"eV_against_the_top_on_the_structures_mesh": 0.0, "parting_Al1–I7_Å": 3.78, "bonded": "Al to 3 Mo; I to 3 Mo; I to 2 Mo"}, "after": {"eV_against_the_top_on_the_structures_mesh": -0.29, "parting_Al1–I7_Å": 4.55, "bonded": "Al to 3 Mo; I to 3 Mo (×2)"}}, "at_the_top": {"bonds_to_the_slab_Å": {"Al1–Mo(s)": [2.68, 2.71, 2.79], "I6–Mo(s)": [2.8, 2.89, 2.95], "I7–Mo(s)": [2.78, 2.82]}, "own_bonds_Å": {"Al1–C2": 1.97, "C2–H3": 1.1, "C2–H4": 1.1, "C2–H5": 1.1, "Al1–I6": 3.15}, "bader_charge_e": -0.4, "bader_charges_e": {"Al1": 1.13, "C2": -0.73, "H3": 0.01, "H4": 0.01, "H5": 0.01, "I6": -0.42, "I7": -0.4}, "work_function_eV": {"clean": 4.84, "with_it": 4.37}, "d_band_centre_of_the_bonded_atoms_when_clean_eV": -0.21, "largest_move_of_a_slab_atom_Å": 0.11, "wavenumbers_cm-1": "43i 44 60 71 75 96 108 120 120 130 141 218 619 625 636 1161 1394 1394 2933 3011 3016", "structure_Å": "Al1 0.00 0.00 2.17; C2 0.10 0.17 4.12; H3 1.15 0.18 4.44; H4 -0.38 1.09 4.48; H5 -0.39 -0.69 4.62; I6 -3.15 -0.06 2.34; I7 2.45 2.87 2.43; Mo(s) -1.53 -1.07 0.10; Mo(s) 1.19 -1.08 0.02; Mo(s) 0.27 1.60 -0.01; Mo(s) -4.31 -1.03 -0.01; Mo(s) -2.45 1.57 0.06; Mo(s) 3.07 1.48 0.05; Mo(s) 2.02 4.18 0.02"}}, "notes": ["No barrier was sought between the gas and its adsorbed state."], "doubts": ["Some of these results are doubtful; see the notes after them."], "notes_on_the_results": {"doubts": ["Al(CH3)I2* has a pose 0.41 eV lower in rev-vdW-DF2 that counts as broken, though its Al–I distance is only 3.44 Å, so its energy depends on where a bond is taken to end.", "Al(CH3)I* has a pose 0.29 eV lower in rev-vdW-DF2 that counts as broken, though its Al–I distance is only 3.50 Å, so its energy depends on where a bond is taken to end."]}, "run_times": ["a search for a fragment's poses with the learned potential PET-MAD (71 atoms): 402 s on 16 vCPUs (AMD EPYC).", "a search for a step's saddles with the learned potential PET-MAD, 2 runs (71 atoms): 659 to 1,550 s each on 16 vCPUs (Intel Xeon).", "rev-vdW-DF2 search for a saddle and its ends in our DFT code, with the learned potential PET-MAD choosing the steps, 6 runs (71 atoms): 607 to 10,596 s each on 16 vCPUs (AMD EPYC, Intel Xeon).", "rev-vdW-DF2 relaxation of a slab in our DFT code (64 atoms): 29 s on 16 vCPUs (AMD EPYC).", "rev-vdW-DF2 single point on a slab in our DFT code, with a search for lower electronic states, 3 runs (64 to 71 atoms): 20 to 479 s each on 16 vCPUs (AMD EPYC).", "r²SCAN+rVV10 single point on a slab in our DFT code, with a search for lower electronic states, 2 runs (64 to 71 atoms): 166 to 223 s each on 16 vCPUs (AMD EPYC).", "optB88-vdW single point on a slab in our DFT code, with a search for lower electronic states, 2 runs (64 to 71 atoms): 41 to 109 s each on 16 vCPUs (AMD EPYC).", "RPBE single point on a slab in our DFT code, with a search for lower electronic states, 2 runs (64 to 71 atoms): 45 to 47 s each on 16 vCPUs (AMD EPYC).", "searches for saddles and their ends with a learned potential, and not DFT (71 atoms): 64 s on one shared H100.", "rev-vdW-DF2 force constants of an adsorbate by finite differences in our DFT code, 2 runs (71 atoms): 617 to 761 s each on 16 vCPUs (Intel Xeon)."]}